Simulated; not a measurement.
{"formula": "Rb3CeBi3S8", "space_group": "R-3m", "property": "band gap", "method": {"name": "HSE06, without phonons or spin–orbit coupling, but for the values that name the coupling", "program": "dft", "known_error": "In our three tests on gaps that end in an empty f level, HSE06 without spin–orbit coupling lay 0 to 1.1 eV above the measured optical gap."}, "notes": ["The change that spin–orbit coupling makes to the gap is from HSE06 made self-consistent with it.", "Coordinates of k are in the reciprocal axes of the conventional cell.", "The remaining notes are on the crystal's structure and ground state.", "r²SCAN leaves the 4f electron of trivalent Ce at the Fermi level, which can make an insulator a metal. A partly filled 4f shell has several states in r²SCAN, and a calculation can end in one that is up to 0.1 eV per atom above the lowest."], "caution": "The crystal's structure or ground state is in some doubt; see the notes after the results.", "values": {"band_gap_eV": 2.16, "gap_type": "indirect", "valence_top_at": "zone-boundary point k = (0.5, 0, 0.5)", "conduction_bottom_at": "zone-boundary point k = (0, 0, 1.5)", "least_direct_gap_eV": 2.19, "least_direct_gap_at": "zone-boundary point k = (0.5, 0, 0.5)", "band_gap_with_spin_orbit_eV": 1.94, "least_direct_gap_with_spin_orbit_eV": 2.05}, "structure": {"cell": {"a": 8.178, "c": 23.307}, "sites": [["Rb", "9d", 0.5, 0, 0.5], ["Ce", "3a", 0, 0, 0], ["Bi", "9e", 0.5, 0, 0], ["S", "6c", 0, 0, 0.2659], ["S", "18h", 0.1618, 0.8382, 0.0646]], "relaxed_in": "r²SCAN+rVV10", "starting_structure": "a calculated one from the Alexandria database"}, "ground_state": {"method": "r²SCAN+rVV10", "program": "dft", "energy_above_hull_meV_per_atom": 18, "band_gap_eV": 1.16, "band_gap_with_spin_orbit_eV": 1.07, "magnetic_order": "none"}, "notes_on_the_results": {"notes": ["The remaining notes are on the crystal's structure and ground state.", "Its Ce comes out tetravalent, with no moment, which is doubtful in a compound without N, O, F or Cl: in our tests Ce was trivalent in all 30 such compounds that had a gap and a measured structure, though most of their formulas ask for that. So the real crystal, if it exists, may have moments on Ce, and then a narrower gap or none, whatever the method's usual error."]}, "run_times": {"this_property": ["HSE06 single point with band energies (15 atoms, 50 k-points, bands at 2 k-points): 3.5 min on 16 vCPUs (Intel Xeon).", "HSE06 single point (15 atoms, 2×2×2 k-mesh): 52 s on 16 vCPUs (Intel Xeon).", "HSE06+SOC single point (15 atoms, 2×2×2 k-mesh): 4.0 min on 16 vCPUs (Intel Xeon).", "Together these used 2.2 vCPU-hours."]}}